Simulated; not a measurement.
{"formula": "CuMg2AlSe4", "space_group": "I-42m", "property": "point defect", "of": {"defect": "Li on Mg's site"}, "method": {"name": "HSE06 supercell at one k-point, with the atoms held where r²SCAN left them after a search in PBEsol, and corrected for its size", "program": "VASP 6.6.1, with our DFT code for the band gap and the permittivities, and pydefect 0.10.1 for the correction", "known_error": "Only two deep acceptors' levels were checked, which were 0.06 and 0.13 eV deeper than measured."}, "notes": ["Charges from +1 to −1 were calculated, in a supercell of 48 atoms whose images lie 10.8 Å apart. There, at one mean-value k-point, away from Γ, VASP relaxed nine defect structures with PBEsol, and then, with r²SCAN, the best at each charge that the defect held. A relaxation stops, often at its first step in the second functional, once it is predicted to gain under 4 meV more in the first or 8 meV in the second, and that gain is counted. One that runs out of steps may have up to 50 meV left. The size correction (after Kumagai and Oba) uses a static permittivity of 7.5 to 7.7 by axis.", "Only the nearest neighbours are listed, so longer bonds may be left out.", "The remaining notes are on the crystal's structure and ground state.", "r²SCAN puts Cu's and Ag's filled d levels too high, so such a compound's gap is typically 0.6 to 1.1 eV too narrow, and can close."], "caution": "Some of these results are doubtful; see the notes after them.", "values": {"host_band_gap_eV": 2.72, "stable_charges": [0, -1], "transition_levels": [{"charges": "0/-1", "above_valence_band_eV": 0.43, "below_conduction_band_eV": 2.28}]}, "structure": {"cell": {"a": 5.767, "c": 11.493}, "sites": [["Cu", "2a", 0, 0, 0], ["Mg", "4d", 0, 0.5, 0.25], ["Al", "2b", 0, 0, 0.5], ["Se", "8i", 0.2457, 0.2457, 0.3844]], "relaxed_in": "r²SCAN", "starting_structure": "a calculated one from the Alexandria database"}, "ground_state": {"method": "r²SCAN", "program": "our DFT code", "energy_above_hull_meV_per_atom": 18, "magnetic_order": "none"}, "notes_on_the_results": {"notes": ["VASP then ran HSE06 on three of the defect's structures and on the perfect cell, with the atoms held. Those are the states that were stable in r²SCAN or might become so, and the hybrid hasn't tested any other charge. The valence-band top is the perfect cell's highest level, moved by r²SCAN's step from its k-point to the true top, and the gap of 2.7 eV is HSE06's by our DFT code.", "As the Fermi level rises through the gap, the defect's charge goes from 0 to −1. (0/−1) lies 0.43 eV above the valence-band top and 2.28 eV below the conduction-band bottom. No positive state was found to be stable in the gap.", "Counting from the valence-band top, the study from r²SCAN's energies, in the same gap, has (0/−1) at 0.89 eV.", "At a charge of −1, it has 4 Se at 2.50 Å, where Mg had 4 Se at 2.56 Å. At a charge of 0, with one unpaired electron and 46% of the atoms' spin on one Cu, it has 4 Se at 2.49 to 2.62 Å, where Mg had 4 Se at 2.56 Å.", "HSE06 often makes so wide a gap too narrow, by a few tenths of an eV or, in the widest, by over 2 eV, so levels may lie further from one edge or both than is given, and one just inside the true gap may be missed."]}, "run_times": {"this_property": ["Our DFT code, r²SCAN single point (8 atoms, 75 k-points): 10 s on 4 vCPUs (AMD EPYC).", "Our DFT code, HSE06 single point with band energies (8 atoms, 75 k-points, bands at 2 k-points): 40 s on 16 vCPUs (AMD EPYC).", "Our DFT code, r²SCAN single point with band energies (8 atoms, 5×5×5 k-mesh, bands at 4 k-points): 11 s on 4 vCPUs (AMD EPYC).", "Our DFT code, r²SCAN DFPT Γ-point phonons, permittivity and Born charges with their ground state (8 atoms, 75 k-points, further k-points of its own for the field's response): 34 s on 16 vCPUs (AMD EPYC).", "pydefect, finite-size charge corrections, 17 runs: 2 to 4 s each on 4 vCPUs, summing to 46 s.", "Its runs, timed or not, include those on the perfect crystal, and the semilocal search for the defect's structures."]}}